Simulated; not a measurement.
{"formula": "Sc6RuP2", "space_group": "P-62m", "property": "magnetic moments under pressure", "method": {"name": "r²SCAN, from cells of slightly less and more volume with the shape and atoms relaxed, at 0 K", "program": "dft", "known_error": "In our tests of r²SCAN on three strongly magnetic metals, the net moment's fall with pressure was within 12% of the measured one in two of them, but three times too small in YFe₂, and in 29 crystals whose d ln m/d ln V was 1 or more, another meta-GGA found no magnetic order in half, and typically differed by a factor of two in the rest."}, "caution": "Some of these results are doubtful; see the notes after them.", "values": {"log_moment_slope_with_log_volume": 0.44, "hydrostatic_bulk_modulus_GPa": 93.9}, "structure": {"cell": {"a": 7.209, "c": 3.852}, "sites": [["Sc", "3f", 0.4119, 0, 0], ["Sc", "3g", 0.7483, 0, 0.5], ["Ru", "1a", 0, 0, 0], ["P", "2d", "1/3", "2/3", 0.5]], "relaxed_in": "r²SCAN", "starting_structure": "a calculated one from the Open Quantum Materials Database"}, "ground_state": {"method": "r²SCAN", "program": "dft", "energy_above_hull_meV_per_atom": 56, "magnetic_order": "ferromagnetic", "kind_of_order_is_decided_in_this_method": false}, "notes_on_the_results": {"notes": ["With 2% less and more volume (steps of 0.02 in ln V), and the shape and atoms relaxed, in the same magnetic order, the pressure changes by +1.95 and −1.81 GPa, which is a bulk modulus of 93.9 GPa. Each 1% of volume changes a by 0.30% and c by 0.41%.", "The integral of the spin density's size, which is 0.34 μB per atom, changes by −0.94% when squeezed and by +0.82% when stretched, so d ln m/d ln V is 0.44. The net moment changes by −0.012 and +0.009 μB per formula unit.", "Its elastic constants didn't settle whether the structure is mechanically stable, and these results are for it with its symmetry kept.", "The remaining notes are on the crystal's structure and ground state.", "The magnetic order is undecided, since the lowest states are too close to rank with confidence. DFT often gives a metal weak moments that the real one lacks, so this one's may not be real."]}, "run_times": {"this_property": ["r²SCAN relaxation in a fixed cell, 5 runs (9 atoms, 637 k-points, spin-polarised): from 22 s to 70 s (both of those: 3 steps) on 16 vCPUs, summing to 3.6 min."]}}